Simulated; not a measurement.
{"formula": "LiTaAs2O6", "space_group": "C2", "property": "band gap", "method": {"name": "HSE06, without phonons or spin–orbit coupling, but for the values that name the coupling", "program": "dft"}, "notes": ["HSE06's band edges were sought on its k-mesh, at points where the ground state's bands lie at or near their edges, and where its own levels pointed to a narrower gap. So a place that symmetry doesn't fix is usually taken from those bands, and is only rough.", "The change that spin–orbit coupling makes to the gap is from HSE06 made self-consistent with it.", "Coordinates of k are in the reciprocal axes of the conventional cell."], "structure": {"cell": {"a": 9.281, "b": 6.257, "c": 6.009, "beta": 127.89}, "sites": [["Li", "2a", 0, 0, 0], ["Ta", "2b", 0, 0.4158, 0.5], ["As", "4c", 0.2506, 0.0644, 0.6915], ["O", "4c", 0.0639, 0.6108, 0.3298], ["O", "4c", 0.066, 0.1506, 0.3469], ["O", "4c", 0.2472, 0.8345, 0.1889]], "relaxed_in": "r²SCAN", "starting_structure": "a calculated one from the Alexandria database"}, "values": {"band_gap_eV": 5.12, "gap_type": "indirect", "valence_top_at": "near k = (0.4, 0, −0.58)", "conduction_bottom_at": "zone-boundary point k = (0.5, 0.5, 0)", "least_direct_gap_eV": 5.16, "least_direct_gap_at": "zone-boundary point k = (0, 0, 0.5)", "band_gap_with_spin_orbit_eV": 5.06, "least_direct_gap_with_spin_orbit_eV": 5.1}, "ground_state": {"method": "r²SCAN", "program": "dft", "energy_above_hull_meV_per_atom": 75, "band_gap_eV": 4.19, "band_gap_with_spin_orbit_eV": 4.12, "magnetic_order": "none"}, "notes_on_the_results": {"on_the_method": {"known_error": "In our tests on 35 oxides of early transition metals to which it gave over 4 eV, HSE06's gap was always wider than the measured one, mostly an edge of absorption, by 1.0 eV on average."}}, "run_times": {"this_property": ["HSE06 single point with band energies, 2 runs (10 atoms): 12 s (3×3×3 k-mesh, bands at 4 k-points) and 18 s (36 k-points, bands at 7 k-points) on 16 vCPUs (Intel Xeon).", "HSE06+SOC single point with band energies (10 atoms, 3×3×3 k-mesh, bands at 4 k-points): 35 s on 16 vCPUs (AMD EPYC).", "Together these used 17 vCPU-minutes."]}}